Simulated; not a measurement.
{"material": "amorphous W₇₅Hf₁₁Ni₈Si₆", "family": "amorphous metals", "design": {"base": "W", "second": "Ni", "second_percent": 8, "third": "Si", "third_percent": 6, "fourth": "Hf", "fourth_percent": 11}, "nominal_atomic_percent": {"Hf": 11.0, "Ni": 8.0, "Si": 6.0, "W": 75.0}, "method": "One cell of this glass, which learned potentials quenched from the melt and DFT then relaxed. One cell's values scatter about the glass's. So fast a quench leaves more disorder than a real glass has, and the composition may really crystallise or unmix. VASP then calculated the cells in r²SCAN at one k-point, without spin. A cell counts as relaxed if no force is over 0.15 eV/Å. For the moduli, our DFT code relaxed the atoms of this cell further, to a tolerance of 0.01 eV/Å, in r²SCAN at one k-point, at VASP's volume and with spin treated as in VASP. No atom moved by more than 0.02 Å. Our DFT code then relaxed the atoms again under each of six strains, at ±1%. A cell gives no moduli if an atom then moves by over 0.15 Å. One k-point is coarse for a metal, so a finer mesh could move the moduli either way. The moduli are Voigt's averages, an upper bound. Neighbours are counted within the mean of their solid-angle shells, and their means are over the atoms. The mean bond length averages each kind of bond's median. The formation energy is from the elements' crystals and molecules, whose runs had their own cutoff and k-meshes, with no correction.", "check_against_measurements": {"summary": "Against measurements on amorphous metals, this method's mean error, and its root-mean-square error in a change, were: density 3% high and 9% (31 cases); Young's modulus 9% low and 17% (58 cases, and 2 with no value). Over amorphous materials of all sorts, they were 1% high and 2% for 50 bond lengths, and 1% high and 13% for 53 coordination numbers. No formation energy or thermal conductivity was compared. Magnetisations were compared almost only for alloys rich in Fe, Co and Ni. The spins start parallel, so a dilute alloy can keep a moment here and really be no ferromagnet, as Co₄₅Y₅₅ did, with 0.12 T. Moduli for which DFT relaxed the atoms under strain, as here, weren't compared with measurements. In those that were, a learned potential proposed how the atoms shift, which relaxes them less fully, and so gives stiffer values. So this record's method is probably further below measured moduli, on average, than that comparison shows.", "properties": {"density": {"bar": "missed, with an error in a change of 9%, against a bar of 5.5% and 80% for predicting no change", "least_change_taken_as_resolved": "10%"}, "Young's modulus": {"bar": "unchecked", "least_change_taken_as_resolved": "22%"}}}, "atoms_in_the_cell": {"Hf": 11, "Ni": 8, "Si": 6, "W": 75}, "density_g_per_cm3": 16.711, "youngs_modulus_gpa": 189.669, "mean_coordination": 12.54, "mean_bond_length_angstrom": 2.866, "formation_energy_ev_per_atom": 0.232, "bulk_modulus_gpa": 242.608, "shear_modulus_gpa": 69.237, "failures": [], "structure_from_the_learned_potential": {"cubic_cell_side_angstrom": 11.78, "positions_angstrom": {"Hf": [[6.178, 10.973, 3.299], [6.002, 2.542, 3.655], [11.027, 3.385, 11.078], [2.164, 2.685, 0.192], [11.323, 5.779, 8.659], [6.222, 7.771, 3.125], [2.607, 4.542, 7.551], [8.839, 11.466, 4.906], [6.124, 11.349, 10.995], [8.38, 0.295, 1.771], [0.006, 8.77, 7.427]], "Ni": [[3.684, 3.472, 5.217], [0.768, 1.342, 3.661], [2.579, 1.951, 8.931], [8.998, 9.585, 6.952], [6.961, 9.794, 8.894], [4.753, 6.528, 8.903], [9.012, 1.718, 7.122], [4.44, 9.717, 4.36]], "Si": [[6.363, 9.168, 0.849], [10.477, 1.316, 8.944], [10.364, 11.357, 7.086], [5.247, 4.316, 8.871], [10.322, 1.634, 3.491], [1.5, 4.255, 9.875]], "W": [[0.419, 11.025, 5.321], [0.237, 3.627, 2.231], [9.535, 6.337, 10.785], [2.67, 5.823, 4.953], [1.422, 9.743, 11.571], [3.341, 7.706, 3.138], [7.206, 4.853, 2.343], [10.666, 8.83, 4.567], [3.944, 9.888, 1.517], [4.442, 0.607, 5.102], [0.626, 0.66, 10.566], [3.446, 5.303, 11.093], [4.6, 9.088, 8.495], [4.888, 6.702, 1.077], [10.03, 5.367, 1.459], [6.139, 10.323, 6.415], [9.274, 3.58, 8.935], [10.786, 8.025, 1.292], [8.34, 4.061, 11.292], [9.095, 1.01, 10.982], [0.97, 3.76, 4.935], [1.739, 8.557, 5.022], [9.1, 7.042, 3.402], [4.682, 2.479, 7.274], [6.707, 1.073, 6.349], [6.621, 7.761, 10.332], [6.666, 2.32, 0.477], [4.481, 0.945, 1.408], [0.456, 6.533, 3.175], [9.96, 4.281, 6.525], [0.894, 0.141, 7.92], [11.142, 1.815, 5.841], [4.801, 7.732, 5.63], [2.528, 5.056, 2.161], [3.301, 11.715, 10.723], [2.6, 11.225, 3.755], [8.153, 11.721, 8.649], [0.337, 2.924, 8.035], [4.638, 0.011, 8.275], [5.14, 5.281, 6.497], [0.241, 6.278, 5.851], [4.045, 8.554, 10.987], [2.099, 7.419, 0.803], [8.609, 9.399, 11.241], [4.606, 2.35, 10.466], [8.598, 9.44, 2.448], [7.346, 5.696, 5.152], [9.502, 6.969, 6.405], [6.862, 7.781, 7.369], [10.99, 10.993, 2.978], [11.451, 8.158, 10.475], [8.523, 2.772, 4.695], [1.13, 9.347, 2.539], [10.741, 10.571, 9.543], [2.226, 1.525, 6.12], [4.902, 5.299, 3.69], [4.657, 3.784, 1.277], [7.215, 3.58, 6.93], [10.74, 10.61, 0.441], [10.143, 4.712, 4.019], [9.115, 8.123, 8.902], [0.565, 5.606, 0.053], [7.729, 5.596, 8.511], [2.089, 7.182, 9.712], [2.055, 9.899, 9.072], [9.103, 2.96, 1.798], [2.954, 2.424, 3.126], [7.751, 8.743, 5.011], [1.758, 0.103, 1.392], [2.721, 7.457, 7.22], [6.937, 2.204, 9.304], [3.017, 10.358, 6.54], [7.866, 7.04, 0.885], [11.222, 1.326, 1.184], [6.108, 5.119, 11.077]]}}, "structure_relaxed_by_dft": {"cubic_cell_side_angstrom": 11.765, "positions_angstrom": {"Hf": [[6.17, 10.987, 3.236], [5.907, 2.548, 3.699], [11.011, 3.38, 11.071], [2.178, 2.749, 0.104], [11.277, 5.861, 8.578], [6.212, 7.717, 3.079], [2.708, 4.409, 7.622], [8.804, 11.473, 4.917], [6.146, 11.407, 11.125], [8.419, 0.382, 1.861], [11.723, 8.77, 7.394]], "Ni": [[3.736, 3.399, 5.279], [0.794, 1.345, 3.757], [2.629, 1.782, 8.888], [8.995, 9.535, 6.795], [6.513, 9.792, 9.088], [4.726, 6.359, 8.977], [8.93, 1.625, 7.156], [4.501, 9.669, 4.305]], "Si": [[6.343, 9.124, 0.812], [10.413, 1.287, 8.906], [10.314, 11.277, 7.113], [5.425, 4.221, 8.847], [10.4, 1.782, 3.599], [1.414, 4.458, 9.864]], "W": [[0.384, 10.975, 5.316], [0.311, 3.69, 2.26], [9.545, 6.395, 10.759], [2.576, 5.677, 4.829], [1.52, 9.834, 11.466], [3.351, 7.72, 3.103], [7.18, 4.871, 2.333], [10.63, 8.814, 4.525], [3.903, 9.921, 1.481], [4.464, 0.51, 5.15], [0.587, 0.682, 10.536], [3.484, 5.303, 11.037], [4.465, 8.68, 8.2], [4.894, 6.787, 0.954], [10.05, 5.377, 1.49], [6.129, 10.266, 6.495], [9.24, 3.56, 8.939], [10.752, 8.031, 1.252], [8.325, 4.064, 11.295], [9.138, 0.975, 11.024], [0.862, 3.682, 5.087], [1.724, 8.527, 4.94], [9.095, 7.022, 3.393], [4.712, 2.339, 7.41], [6.677, 1.045, 6.36], [6.653, 7.684, 10.273], [6.684, 2.308, 0.526], [4.458, 1.023, 1.455], [0.476, 6.571, 3.092], [9.884, 4.241, 6.541], [0.877, 0.09, 7.901], [11.11, 1.755, 6.026], [4.735, 7.668, 5.568], [2.594, 5.183, 1.995], [3.273, 0.071, 10.872], [2.615, 11.223, 3.775], [8.085, 11.436, 8.616], [0.396, 2.886, 8.156], [4.64, 11.585, 8.395], [5.128, 5.305, 6.507], [0.196, 6.297, 5.774], [4.243, 8.988, 10.764], [2.194, 7.526, 0.682], [8.628, 9.454, 11.241], [4.672, 2.309, 10.45], [8.58, 9.444, 2.429], [7.299, 5.635, 5.131], [9.421, 6.983, 6.403], [6.866, 7.795, 7.332], [10.975, 11.044, 2.99], [11.482, 8.179, 10.467], [8.429, 2.797, 4.717], [1.124, 9.392, 2.475], [10.713, 10.569, 9.561], [2.256, 1.473, 6.077], [4.852, 5.26, 3.675], [4.693, 3.817, 1.241], [7.198, 3.518, 6.976], [10.817, 10.637, 0.464], [10.139, 4.688, 4.078], [9.085, 8.238, 8.905], [0.561, 5.709, 0.057], [7.829, 5.654, 8.424], [2.221, 7.218, 9.703], [2.099, 9.882, 8.972], [9.121, 3.007, 1.822], [2.902, 2.621, 3.079], [7.7, 8.739, 4.952], [1.738, 0.23, 1.473], [2.493, 7.278, 7.136], [7.026, 1.937, 9.325], [2.984, 10.283, 6.506], [7.905, 7.033, 0.87], [11.207, 1.392, 1.217], [6.128, 5.156, 11.056]]}}, "run_times": ["tight r²SCAN relaxation in our DFT code, 6 runs (100 atoms): 39 to 85 s each on 16 vCPUs (AMD EPYC, Intel Xeon).", "r²SCAN relaxations in our DFT code at a strain of each sign, 32 runs (100 atoms): 71 to 393 s each on 16 vCPUs (AMD EPYC, Intel Xeon)."]}